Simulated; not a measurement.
{"formula": "Ba(PF6)F", "space_group": "P-1", "property": "point defect", "of": {"defect": "Cl on F's site", "site": ["F", "2i", 0.2837, 0.5905, 0.5946]}, "method": {"name": "r²SCAN supercell at one k-point, searched from several starting structures in PBEsol, relaxed in VASP, given its energies by single points in our DFT code, corrected for its size, and set against HSE06's band edges", "program": "VASP 6.6.1 for the supercells' structures, with our DFT code for their energies, our DFT code for the band edges and the permittivity, and pydefect 0.10.1 for the correction", "known_error": "This sort of defect wasn't checked systematically, but donors' levels deeper than 0.1 eV were 0.4 eV from measured ones on average, and anion vacancies' 0.6 eV; formation energies were 0.5 eV off for Schottky and Frenkel pairs, nearly all in halides, and a like calculation of neutral oxygen vacancies was 0.8 eV off. All those tests but the oxygen vacancies' had VASP's energies for the supercells, and not our DFT code's. The cells weren't relaxed again in our DFT code, which would usually change the energies only slightly. A capture's relaxation and emission peak are more sensitive to that."}, "notes": ["The remaining notes are on the crystal's structure and ground state.", "The gap of a halide in r²SCAN is typically 25 to 35% too narrow, by our tests."], "caution": "Some of these results are doubtful; see the notes after them.", "values": {"host_band_gap_eV": 8.68, "stable_charges": [2, 1, 0], "further_charges_may_be_stable": true, "transition_levels": [{"charges": "+2/+1", "above_valence_band_eV": 1.55, "below_conduction_band_eV": 7.13}, {"charges": "+1/0", "above_valence_band_eV": 1.83, "below_conduction_band_eV": 6.85}], "formation_energy_with_fermi_level_at_valence_band_top_eV": {"+2": null, "+1": -1.1, "0": 0.73}, "formation_energy_with_fermi_level_in_mid_gap_eV": 0.73, "growth_for_these_energies": {"favours_the_defect": "most", "chemical_potentials_from_elements_at_0_K_eV": {"Cl": -1.2, "F": -3.36}, "in_equilibrium_with": ["solid Ba(PF₆)₂ (structure by analogy)", "solid BaCl₂ from the Materials Project"]}, "unpaired_electrons": {"+2": null, "+1": 1, "0": 0}, "capture_of_a_carrier": {"charge_before": 1, "captures": "electron", "zero_phonon_line_eV": 6.85, "relaxation_energy_eV": 2.28, "mean_phonon_energy_meV": 45, "huang_rhys_factor": 50.7, "classical_barrier_to_nonradiative_capture_eV": 2.29, "emission_peak_if_radiative_eV": 4.57, "emission_width_at_300_K_eV": 0.9}}, "structure": {"cell": {"a": 4.705, "b": 7.306, "c": 7.516, "alpha": 106.23, "beta": 102.12, "gamma": 90.3}, "sites": [["Ba", "2i", 0.1691, 0.3317, 0.2772], ["P", "2i", 0.3576, 0.1907, 0.7951], ["F", "2i", 0.1096, 0.0691, 0.8459], ["F", "2i", 0.1492, 0.1808, 0.5941], ["F", "2i", 0.2149, 0.386, 0.8942], ["F", "2i", 0.2837, 0.5905, 0.5946], ["F", "2i", 0.3951, 0.6865, 0.2478], ["F", "2i", 0.4367, 0.7954, 0.9973], ["F", "2i", 0.5048, 0.0045, 0.2964]], "relaxed_in": "r²SCAN", "starting_structure": "a guess, made by putting other elements into another crystal's structure, and relaxing or resizing it with learned potentials"}, "ground_state": {"method": "r²SCAN", "program": "our DFT code", "energy_above_hull_meV_per_atom": 0, "magnetic_order": "none"}, "notes_on_the_results": {"notes": ["Charges from +2 to −2 were calculated, in a supercell of 90 atoms whose images lie 10.7 Å apart. There, at one mean-value k-point, away from Γ, VASP relaxed 20 defect structures with PBEsol, and then, with r²SCAN, the best at each charge that the defect held. A relaxation stops, often at its first step in the second functional, once it is predicted to gain under 4 meV more in the first or 8 meV in the second, and that gain is counted. One that runs out of steps may have up to 50 meV left. The size correction (after Kumagai and Oba) uses a static permittivity of 6.5 to 7.9 by axis. Of three sites it is on the one that is lowest at a charge of 0, by 0.01 and 0.05 eV in PBEsol. Its other charges were started only there, and on another site its levels may differ. Of the seven sites that F has, only three were calculated.", "Aligned by the mean electrostatic potential, HSE06's valence-band top lies 1.01 eV below r²SCAN's, and its conduction-band bottom 0.45 eV above r²SCAN's, whose gap is 7.22 eV with the supercell's settings. Unless it is said below, a deep level stays put while those edges move, so its depth changes by that edge's shift.", "The formation energies and levels are from single points in our DFT code with r²SCAN, at the same k-point, on the structures that VASP relaxed: the perfect cell's and the defect's at charges of +2, +1, 0, −1 and −2. The elements' energies are our DFT code's too, as the chemical potentials are. The structures, the spins, the orbitals that decide which states count and the relaxation that follows a capture are VASP's. So are r²SCAN's own gap and band edges above, and the energy by which the perfect crystal traps a carrier, which therefore compares only roughly with the energies here.", "At a charge of 0, it has 8 F at 2.81 to 3.32 Å and 3 Ba at 2.84 to 2.89 Å, where F had 3 Ba at 2.52 to 2.55 Å and 8 F at 2.85 to 3.05 Å (of which 1 F is now 3.48 Å away), and lies 0.5 Å off the site. At a charge of +1, with one unpaired electron and 97% of the atoms' spin on one Cl and one F, it has 4 F at 2.26 to 2.87 Å, where F had 3 Ba at 2.52 to 2.55 Å and 8 F at 2.85 to 3.05 Å (of which 3 Ba are now 2.95 to 3.09 Å away and 4 F are now 3.13 to 3.41 Å away), and lies 0.6 Å off the site. At a charge of +2, it has 5 F at 1.80 to 2.85 Å, where F had 3 Ba at 2.52 to 2.55 Å and 8 F at 2.85 to 3.05 Å (of which 3 Ba are now 2.87 to 3.59 Å away and 3 F are now 3.50 to 3.70 Å away), and lies 1.1 Å off the site, and one Ba atom has moved 1.2 Å away from the defect's site. At a charge of −2, it has 10 F at 2.89 to 3.35 Å and 3 Ba at 2.91 to 2.99 Å, where F had 3 Ba at 2.52 to 2.55 Å and 9 F at 2.85 to 3.10 Å, and lies 0.4 Å off the site, and one Ba atom has moved 0.9 Å away from the defect's site.", "At a charge of +1 the defect can capture an electron from the conduction-band bottom, which frees 6.85 eV. The atoms then move, by 7.0 amu^½ Å in mass-weighted distance, and give 2.28 eV to phonons, so the emission peaks at 4.57 eV. Of that relaxation, 0.61 eV is the correction for the cell's size, mostly for the ions' polarisation beyond it. The motion and its forces are only those within the cell. By the forces that set off that motion, the phonons' mean energy is 45 meV, and so the Huang–Rhys factor is 51. That makes the band 0.75 eV wide at half its height in the cold, and 0.90 eV at 300 K. The two states' parabolas cross 2.3 eV up, which is the classical barrier to capture without light. Any error in HSE06's gap passes into these energies. Stiff modes rule the phonons' mean energy, so the Huang–Rhys factor is a lower bound. The electron is taken from its band's edge, though by this method it first traps itself in this crystal, by 2.58 eV, which would lower the zero-phonon line by as much. In our tests in GaN, this method's emission peaks were 0.15 to 0.9 eV too low.", "At a charge of −2, but for the move of the conduction-band bottom to HSE06's, electrons are bound hardly more deeply than in the perfect crystal, if at all, and may lie on the host. So that charge isn't counted. Whether a charge more negative than 0 is stable isn't known, since that turns on an energy that this method can't give.", "Cl₂ and F₂ are taken as no richer than at 1000 K and 1 bar, and all else is at 0 K. With the Fermi level near enough to the valence-band top its energy is below zero, so it would form until it had pushed the Fermi level back.", "By this method, the last hole at a charge of +2 and +1 is bound hardly more deeply, if at all, than one that traps itself in the perfect crystal, which gains 1.88 eV with its self-interaction avoided. So it may belong or pass to the host, and those charges may not be stable. An electron that might trap itself beside it wasn't sought. Only the nearest neighbours are listed, so longer bonds may be left out. HSE06 often makes so wide a gap too narrow, by a few tenths of an eV or, in the widest, by over 2 eV, so levels may lie further from one edge or both than is given, and one just inside the true gap may be missed. The edges' error also passes into the formation energies of charged states, and of those with a shallow or localised carrier.", "At one or more charges, the potentials at the distant atoms, on which the correction for the supercell's size is aligned, disagree among themselves. So that correction is unusually uncertain there, and the values that it's likeliest to spoil aren't given.", "With two or more holes, this defect may have a lower structure than the search found, since the atoms around it can then bond or move in more ways than were tried. So the values that this is likeliest to change aren't given, and the others are for the structures that were found."]}, "run_times": {"this_property": ["Our DFT code, r²SCAN single point (18 atoms, 45 k-points): 16 s on 4 vCPUs (Intel Xeon).", "Our DFT code, HSE06 single point (18 atoms, 24 k-points): 69 s on 16 vCPUs (Intel Xeon).", "Our DFT code, r²SCAN single point with band energies (18 atoms, 96 k-points, bands at 4 k-points): 17 s on 16 vCPUs (Intel Xeon).", "Our DFT code, r²SCAN DFPT Γ-point phonons, permittivity and Born charges with their ground state (18 atoms, 45 k-points, further k-points of its own for the field's response): 32 s on 16 vCPUs (AMD EPYC).", "pydefect, finite-size charge corrections, 19 runs: 2 to 4 s each on 4 vCPUs (Intel Xeon), summing to 49 s.", "Our DFT code, r²SCAN single point, 6 runs (90 atoms, 1 k-point): from 24 s to 1.8 min (spin-polarised, charged cell) on 4 vCPUs (Intel Xeon), summing to 4.8 min.", "Its runs, timed or not, include those on the perfect crystal, and any on an element, but not those behind its hull of competing phases."]}}